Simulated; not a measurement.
{"reaction": "Hf(SiMe3)4 → Hf(SiMe3)3 + SiMe3", "what": "Loss of SiMe3 from tetrakis(trimethylsilyl)hafnium as a radical, in the gas", "ligands": {"SiMe3": "trimethylsilyl"}, "about": "Each species is calculated as one uncharged molecule in vacuum, in its lowest form found, whatever its form in a real solid, liquid or vapour. Molecules are chosen to fill series, and some have never been made.", "series": ["Loss of SiMe3 from M(SiMe3)4 as a radical, in the gas", "Loss of X from HfX4 as a radical, in the gas", "Loss of SiMe3 from Hf(SiMe3)Z3 as a radical, in the gas"], "method": {"program": "The DFT code, in Gaussian basis sets, with all electrons and scalar relativity (X2C).", "structures": "Shapes, conformers and spins were searched with the learned potential OrbMol-v2. The lowest few of each spin were then relaxed in PBE0-D3(BJ), which also gave the harmonic vibrations. That used x2c-TZVPPall on C and H, and the energies' basis on other atoms.", "energies": "Single points on those structures, each with a search for lower electronic states, in x2c-TZVPPall (quadruple zeta from K on) with added diffuse functions, and with no counterpoise correction. Open shells are unrestricted, and so is a singlet where that lowers it. Each species has the spin that is lowest in ωB97M-V, which is the main method. ωB97M(2) is a double hybrid. Its second-order term can fail badly for a partly filled d shell, above all in the first row.", "thermal_terms": "An ideal gas at 1 bar, of rigid rotors with PBE0-D3(BJ)'s unscaled harmonic vibrations. The entropy of modes under about 100 cm⁻¹ is damped by Grimme's formula. Only one conformer counts, so entropies and free energies of floppy molecules are rough. All the methods share these terms, and the spin–orbit shift.", "charges_and_bond_orders": "Intrinsic charges and spin populations come from the DFT code's own form of intrinsic atomic orbitals, and bond orders are Wiberg–Mayer indices in similar orbitals.", "spin_orbit_coupling": "Its shift is that of self-consistent two-component PBE0, in a triple-zeta basis with spin–orbit core potentials on heavy atoms. A light degenerate radical has its first-order lowering instead, and a free F, Cl or Br atom has its hydride's shift plus that lowering (an atom's from the DFT code's built-in PBE atom)."}, "check_against_measurements": "This reaction counts as unchecked, as the check had too few cases like it. On 30 measured transition metals' bond enthalpies (nearly all to F, Cl or methyl, and none of them to Zr or Hf), ωB97M-V is off by a mean of 18 kJ/mol (4.8%), and passes the marks that were set beforehand.", "check_of_the_search": "Of 139 random reactions that were searched again, with 2.5 times the effort and other random starts, 0 of 263 species and 2 of 32 saddles came out over 4 kJ/mol lower. The largest fall in a barrier was 41 kJ/mol (13%). The reaction enthalpies moved by a mean of 0.1 kJ/mol (0.04%). That leaves out 1 whose repeat hadn't ended.", "products_less_reactants": {"enthalpy_at_298_K_kJ_per_mol": {"ωB97M-V": 261.9, "PBE0-D3(BJ)": 253.2, "r²SCAN-D4": 240.7, "ωB97M(2)": 264.7}, "agreement": "The 4 values agree on its sign. They span 24 kJ/mol, or 9% of ωB97M-V's.", "its_parts_kJ_per_mol": {"ωB97M-V electronic energy": 269.2, "spin–orbit shift": -2.0, "PBE0-D3(BJ) zero-point energy": -3.1, "heating to 298 K": -2.2}, "PBE0-D3(BJ)_entropy_at_298_K_J_per_mol_K": 189, "ωB97M-V_Gibbs_energy_at_1_bar_kJ_per_mol": {"298 K": 206, "500 K": 163, "700 K": 122}, "D3(BJ)_dispersion's_part_of_PBE0's_value_kJ_per_mol": 25.1}, "the_broken_bond_in_PBE0-D3(BJ)": {"ligand": "SiMe3", "distances_Å": {"Hf–Si": 2.742}, "bond_order": 0.86, "relaxed_force_constant_N_per_m": 107, "ligand's_intrinsic_charge_e": -0.26, "ligand's_Bader_charge_e": -0.43, "electronic_energy_to_part_the_unrelaxed_fragments_kJ_per_mol": 266, "their_relaxation_afterwards_kJ_per_mol": {"the rest": -3, "the ligand": -3}}, "ceilings_on_the_rate": {"method": "A rough ceiling, as no path was searched: the equilibrium constant, times the rate at which the two products would rejoin if every collision of hard spheres 5 Å across did so, and at most kT/h. A barrier to rejoining, a change of spin or the need to line up makes the real rate lower, perhaps by powers of ten. It's the forward rate alone, in the high-pressure limit, so a small molecule at a reactor's pressure can be far slower, and a surface far faster. The rates aren't checked against measurements, and an error of 10 kJ/mol changes one 8-fold at 300 °C. The methods share their entropies, whose error can be tenfold too, and isn't in the spread.", "200 °C": {"log10_of_the_rate_per_s": {"ωB97M-V": -9.0, "PBE0-D3(BJ)": -8.0, "r²SCAN-D4": -6.6, "ωB97M(2)": -9.3}, "spread_across_methods_in_powers_of_ten": 2.6, "in_ωB97M-V": {"set_by": "the products' parting", "ΔH_kJ_per_mol": 259, "log10_of_the_prefactor_of_exp(−ΔH/RT)_per_s": 19.6}}, "300 °C": {"log10_of_the_rate_per_s": {"ωB97M-V": -3.9, "PBE0-D3(BJ)": -3.1, "r²SCAN-D4": -1.9, "ωB97M(2)": -4.1}, "spread_across_methods_in_powers_of_ten": 2.2, "in_ωB97M-V": {"set_by": "the products' parting", "ΔH_kJ_per_mol": 258, "log10_of_the_prefactor_of_exp(−ΔH/RT)_per_s": 19.6}}, "400 °C": {"log10_of_the_rate_per_s": {"ωB97M-V": -0.3, "PBE0-D3(BJ)": 0.4, "r²SCAN-D4": 1.4, "ωB97M(2)": -0.5}, "spread_across_methods_in_powers_of_ten": 1.9, "in_ωB97M-V": {"set_by": "the products' parting", "ΔH_kJ_per_mol": 256, "log10_of_the_prefactor_of_exp(−ΔH/RT)_per_s": 19.6}}}, "species": [{"species": "Hf(SiMe3)4", "name": "tetrakis(trimethylsilyl)hafnium", "formula": "C12H36HfSi4", "spin": "singlet", "starts_relaxed": {"by the learned potential": 32, "by DFT, until clearly higher": 2}, "in_PBE0-D3(BJ)": {"bonds_to_the_centre": [{"ligand": "SiMe3", "count": 4, "distances_Å": {"Hf–Si": 2.736}, "bond_order": 0.86, "relaxed_force_constant_N_per_m": 108, "ligand's_intrinsic_charge_e": -0.24}], "angles_degrees": {"Si–Hf–Si": [106, 107, 112, 113]}, "centre's_charge_e": {"intrinsic": 0.99, "Bader": 1.64}, "dipole_moment_D": 0.15, "highest_filled_level_eV": -5.94, "orbital_gap_eV": 3.91, "zero_point_energy_kJ_per_mol": 1160.4, "entropy_at_298_K_J_per_mol_K": 907, "strongest_harmonic_infrared_bands_[cm⁻¹,km/mol]": [[851, 1016], [1260, 141], [3032, 166], [3111, 149], [3123, 97]], "atoms_Å": "Hf 0.000 0.000 0.000; C -3.723 -0.941 -0.121; Si -2.086 -1.716 0.437; C -1.905 -3.380 -0.445; C -2.222 -2.058 2.296; H -3.732 -0.759 -1.198; H -4.561 -1.605 0.112; H -3.906 0.013 0.379; H -0.994 -3.899 -0.134; H -2.754 -4.031 -0.215; H -1.863 -3.255 -1.529; H -3.080 -2.705 2.504; H -2.356 -1.135 2.865; H -1.328 -2.558 2.678; C -0.113 -1.245 -3.656; Si 0.812 0.043 -2.618; C 2.664 -0.328 -2.772; C 0.506 1.737 -3.412; H -1.192 -1.072 -3.643; H 0.065 -2.258 -3.288; H 0.218 -1.205 -4.698; H 3.266 0.416 -2.244; H 2.914 -1.309 -2.360; H 2.970 -0.320 -3.822; H 1.037 2.532 -2.882; H -0.556 1.992 -3.414; H 0.853 1.740 -4.450; C 1.515 -0.274 3.475; Si 2.004 -0.746 1.706; C 2.273 -2.621 1.668; C 3.660 0.085 1.325; H 1.398 0.806 3.584; H 0.573 -0.742 3.770; H 2.285 -0.598 4.183; H 2.605 -2.957 0.683; H 3.038 -2.913 2.394; H 1.357 -3.163 1.914; H 4.419 -0.220 2.051; H 4.022 -0.185 0.330; H 3.579 1.174 1.366; C -1.962 3.344 -0.373; Si -0.842 2.453 0.863; C -1.814 2.239 2.476; C 0.634 3.584 1.231; H -2.854 2.754 -0.600; H -1.442 3.538 -1.314; H -2.293 4.305 0.032; H -1.213 1.749 3.245; H -2.714 1.638 2.324; H -2.126 3.212 2.866; H 0.291 4.544 1.628; H 1.216 3.786 0.329; H 1.306 3.139 1.968"}}, {"species": "Hf(SiMe3)3", "name": "tris(trimethylsilyl)hafnium", "formula": "C9H27HfSi3", "spin": "doublet", "⟨S²⟩_in_ωB97M-V": 0.753, "starts_relaxed": {"by the learned potential": 32, "by DFT, until clearly higher": 2}, "in_PBE0-D3(BJ)": {"bonds_to_the_centre": [{"ligand": "SiMe3", "count": 3, "distances_Å": {"Hf–Si": 2.763}, "bond_order": 0.85, "relaxed_force_constant_N_per_m": 83, "ligand's_intrinsic_charge_e": -0.27}], "angles_degrees": {"Si–Hf–Si": [107, 112, 114]}, "centre's_charge_e": {"intrinsic": 0.79, "Bader": 1.25}, "centre's_intrinsic_spin_population": 1.05, "dipole_moment_D": 1.13, "highest_filled_level_eV": -4.83, "orbital_gap_eV": 2.88, "zero_point_energy_kJ_per_mol": 869.9, "entropy_at_298_K_J_per_mol_K": 759, "strongest_harmonic_infrared_bands_[cm⁻¹,km/mol]": [[847, 780], [1259, 133], [3032, 135], [3111, 111], [3124, 75]], "atoms_Å": "Hf 0.000 0.000 0.000; C 1.901 2.918 1.610; Si 2.080 1.034 1.496; C 2.275 0.386 3.266; C 3.709 0.679 0.592; H 2.756 3.345 2.143; H 0.995 3.207 2.148; H 1.861 3.377 0.620; H 2.435 -0.694 3.284; H 1.393 0.602 3.873; H 3.135 0.859 3.749; H 3.922 -0.392 0.556; H 4.541 1.167 1.109; H 3.691 1.049 -0.435; C -0.430 -2.315 -3.139; Si 0.884 -1.222 -2.322; C 2.444 -2.270 -2.097; C 1.309 0.150 -3.559; H -0.692 -3.170 -2.512; H -0.063 -2.701 -4.094; H -1.347 -1.754 -3.338; H 2.779 -2.663 -3.061; H 3.262 -1.681 -1.675; H 2.268 -3.119 -1.434; H 0.450 0.793 -3.764; H 1.635 -0.284 -4.510; H 2.117 0.785 -3.188; C -1.075 3.530 -1.132; Si -1.902 1.876 -0.724; C -3.255 2.225 0.553; C -2.761 1.275 -2.305; H -1.818 4.246 -1.497; H -0.314 3.414 -1.907; H -0.593 3.965 -0.254; H -3.962 2.965 0.164; H -2.837 2.622 1.481; H -3.820 1.324 0.801; H -2.045 1.088 -3.109; H -3.317 0.350 -2.135; H -3.470 2.029 -2.660"}}, {"species": "SiMe3", "name": "trimethylsilyl radical", "formula": "C3H9Si", "smiles": "C[Si](C)C", "spin": "doublet", "⟨S²⟩_in_ωB97M-V": 0.751}], "run_times": ["search over shapes, conformers and spins, with the learned potential OrbMol-v2, 3 runs (13 to 53 atoms): 19 to 552 s each on 4 vCPUs (AMD EPYC).", "PBE0-D3(BJ) relaxations and vibrations, in the DFT code (53 atoms): 1,023 s on 32 vCPUs (AMD EPYC).", "single points in four functionals, with PBE0's charges and bond orders, in the DFT code (53 atoms): 678 s on 32 vCPUs (AMD EPYC).", "PBE0-D3(BJ) relaxations and vibrations, in the DFT code (40 atoms): 5,132 s on 16 vCPUs (AMD EPYC).", "single points in four functionals, with PBE0's charges and bond orders, in the DFT code (40 atoms): 813 s on 16 vCPUs (AMD EPYC).", "PBE0-D3(BJ) relaxations and vibrations, in the DFT code (13 atoms): 36 s on 4 vCPUs (AMD EPYC).", "single points in four functionals, with PBE0's charges and bond orders, in the DFT code (13 atoms): 38 s on 4 vCPUs (AMD EPYC).", "PBE0 single points without and with spin–orbit coupling, in the DFT code, 2 runs (40 to 53 atoms): 135 to 332 s each on 16 vCPUs (AMD EPYC).", "PBE0 single points without and with spin–orbit coupling, in the DFT code (13 atoms): 22 s on 4 vCPUs (AMD EPYC).", "PBE0-D3(BJ) single points of the two unrelaxed fragments, in the DFT code (40 atoms): 59 s on 16 vCPUs (AMD EPYC)."]}